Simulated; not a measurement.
{"material": "amorphous Zr₀.₆La₀.₄O₁.₈ on Si₃Ge", "family": "amorphous insulators on silicon, germanium and other cubic channels", "design": {"channel": "Si3Ge", "host": "Zr", "guest": "La", "share": 0.4, "nitrogen": 0}, "what": "one periodic stack of amorphous Zr₀.₆La₀.₄O₁.₈ and Si₃Ge(001), with two interfaces", "formula": "La16Zr24Ge24O88Si64", "method": "A stack is periodic, with two abrupt interfaces on Si₃Ge(001), and has no native oxide, interlayer, hydrogen or fixed charge. The insulator has just enough extra anions to take the electrons of the faces' cut bonds. The channel is an unstrained, ordered cell of eight atoms, and not a random alloy. The insulator was melted and quenched between the faces by the learned potential PET-MAD, with every mass set to 25 u, under restraints that keep the channel whole, its back bonds free of anions, the anions apart and the film unpolarised. Then r²SCAN relaxed it for up to about eight steps at one k-point, with the channel's inner planes held, and lined up the two sides by the potentials at their atoms. The insulator's edges are medians over 6 cells of the glass alone, which PET-MAD quenched and r²SCAN relaxed. They are from PBE0 with 1/ε∞ of exact exchange, in one snapshot of PET-MAD's zero-point and 300 K vibrations. The channel's edges are HSE06's at r²SCAN's lattice, with the valence edge raised as spin–orbit coupling raises r²SCAN's. The code is our DFT code, but for the channel's lattice and spin–orbit shift and the glass's ε∞, which are VASP's.", "check_against_measurements": {"summary": "This method failed its check, against internal photoemission from one group on 12 channels and photoemission from seven groups on silicon. Between channels, a change in the insulator's conduction edge over the channel's valence edge was 0.68 eV off (root mean square), where 0.5 was allowed and predicting no change gives 0.70. A change of insulator was 0.69 eV off for electrons, against 0.64, and 0.87 for holes, against 0.92. Without silica, both were about twice as far off as predicting no change. Against internal photoemission, the conduction edges of insulators other than silica lay 0.5 eV too low on silicon, on average, and 0.5 eV too high on germanium. Barriers for holes were 0.7 eV too high on average, and Al₂O₃'s and HfO₂'s on silicon 0.9 to 2.3 eV too high. Nine of the alloy channels weren't compared, SiGe among them. The channel's gap, which the barrier for electrons subtracts, is unchecked, as are the density, the permittivity and the bonds.", "properties": {}}, "caveats": ["The potential feels no long-range field, and it sets where the ions near the interface end up, and so the interface's dipole. Melting eight pairs again in r²SCAN moved their mean barriers by up to 0.7 eV, and the standard errors leave that out.", "A stack has a gap if r²SCAN gives it over 0.3 eV at its one k-point. The others are averaged in, and the mean is unsound if they are the majority.", "By our own rule, a cell is partly crystallised if its cations' strongest Bragg peak is over half a perfect crystal's. Glassy ones have 0.15 to 0.4 of it, and some lie between.", "The hybrid's gaps of these glasses can miss those of real films by about 2 eV either way. Silica's is 9.9 eV against a measured 8.9 (Afanas'ev and Stesmans, 2000)."], "against_photoemission": "This very pair wasn't compared. In the check's ZrO₂ on Si, the insulator's conduction edge over the channel's valence edge is 0.57 eV below the median of 3 series of measurements (whose values span 1.0 eV), and the barrier for holes is 0.30 eV above the median of 3 series of measurements (whose values span 0.6 eV). This design may miss by another amount.", "this_stack": {"electron_barrier_ev": null, "hole_barrier_ev": null, "r2scan_gap_at_one_k_point_ev": 1.089}, "mean_of_all_stacks": {"electron_barrier_ev": null, "hole_barrier_ev": null, "percent_with_a_gap": 100.0}, "partly_crystallised": false, "strongest_bragg_peak_of_the_cations": 0.373, "mean_atom_of_the_channel_faces": {"bonds_to_insulator_anions": 2.062, "bonds_to_insulator_cations": 0.0, "bonds_along_the_face": 0.0, "share_with_under_four_bonds": 0.0}, "largest_force_left_ev_angstrom": 0.099, "quench_ps": 13.8, "structure_from_learned_potential": {"lattice_angstrom": [[10.99, 0.0, 0.0], [0.0, 10.99, 0.0], [0.0, 0.0, 30.786]], "sites_fractional": [["Si", 0.0204, 0.0242, 0.4499], ["Si", 0.233, 0.2391, 0.4512], ["Si", 0.0163, 0.5308, 0.4504], ["Si", 0.2278, 0.7264, 0.4484], ["Si", 0.5185, 0.0115, 0.4454], ["Si", 0.7273, 0.226, 0.4428], ["Si", 0.5117, 0.5267, 0.4557], ["Si", 0.7215, 0.7297, 0.4528], ["Ge", 0.1212, 0.3798, 0.4065], ["Si", 0.3739, 0.129, 0.4054], ["Ge", 0.1198, 0.873, 0.4054], ["Si", 0.3757, 0.6252, 0.4054], ["Ge", 0.6138, 0.3793, 0.4065], ["Si", 0.8788, 0.1249, 0.4028], ["Ge", 0.6222, 0.8658, 0.4031], ["Si", 0.8726, 0.6334, 0.4064], ["Si", 0.0002, 0.2527, 0.3583], ["Ge", 0.2509, 0.9998, 0.359], ["Si", 0.9954, 0.7508, 0.3584], ["Ge", 0.252, 0.4993, 0.3587], ["Si", 0.4964, 0.2512, 0.3585], ["Ge", 0.7518, 0.9969, 0.3579], ["Si", 0.4948, 0.7471, 0.3576], ["Ge", 0.7509, 0.5007, 0.3599], ["Si", 0.1236, 0.1264, 0.3124], ["Si", 0.3764, 0.3736, 0.3124], ["Si", 0.1236, 0.6264, 0.3124], ["Si", 0.3764, 0.8736, 0.3124], ["Si", 0.6236, 0.1264, 0.3124], ["Si", 0.8764, 0.3736, 0.3124], ["Si", 0.6236, 0.6264, 0.3124], ["Si", 0.8764, 0.8736, 0.3124], ["Si", 0.9986, 0.0014, 0.2687], ["Si", 0.2514, 0.2486, 0.2687], ["Si", 0.9986, 0.5014, 0.2687], ["Si", 0.2514, 0.7486, 0.2687], ["Si", 0.4986, 0.0014, 0.2687], ["Si", 0.7514, 0.2486, 0.2687], ["Si", 0.4986, 0.5014, 0.2687], ["Si", 0.7514, 0.7486, 0.2687], ["Ge", 0.1236, 0.3736, 0.2241], ["Si", 0.3764, 0.1264, 0.2241], ["Ge", 0.1236, 0.8736, 0.2241], ["Si", 0.3764, 0.6264, 0.2241], ["Ge", 0.6236, 0.3736, 0.2241], ["Si", 0.8764, 0.1264, 0.2241], ["Ge", 0.6236, 0.8736, 0.2241], ["Si", 0.8764, 0.6264, 0.2241], ["Si", 0.9986, 0.2486, 0.1785], ["Ge", 0.2514, 0.0014, 0.1785], ["Si", 0.9986, 0.7486, 0.1785], ["Ge", 0.2514, 0.5014, 0.1785], ["Si", 0.4986, 0.2486, 0.1785], ["Ge", 0.7514, 0.0014, 0.1785], ["Si", 0.4986, 0.7486, 0.1785], ["Ge", 0.7514, 0.5014, 0.1785], ["Si", 0.1236, 0.1264, 0.1339], ["Si", 0.3764, 0.3736, 0.1339], ["Si", 0.1236, 0.6264, 0.1339], ["Si", 0.3764, 0.8736, 0.1339], ["Si", 0.6236, 0.1264, 0.1339], ["Si", 0.8764, 0.3736, 0.1339], ["Si", 0.6236, 0.6264, 0.1339], ["Si", 0.8764, 0.8736, 0.1339], ["Si", 0.0026, 0.9986, 0.0934], ["Si", 0.2511, 0.2468, 0.0919], ["Si", 0.9996, 0.5011, 0.0885], ["Si", 0.2578, 0.7414, 0.0875], ["Si", 0.5054, 0.9937, 0.0894], ["Si", 0.75, 0.253, 0.0899], ["Si", 0.4996, 0.5005, 0.0865], ["Si", 0.7473, 0.7538, 0.0905], ["Ge", 0.1277, 0.3678, 0.0459], ["Si", 0.3726, 0.1181, 0.0493], ["Ge", 0.1186, 0.8665, 0.0488], ["Si", 0.3818, 0.6222, 0.0362], ["Ge", 0.6244, 0.3692, 0.0406], ["Si", 0.8873, 0.1305, 0.0514], ["Ge", 0.6134, 0.8579, 0.0407], ["Si", 0.8711, 0.631, 0.0463], ["Si", 0.024, 0.2229, 0.0034], ["Ge", 0.23, 0.0062, 0.0034], ["Si", 0.9719, 0.7739, 0.0035], ["Ge", 0.2632, 0.4604, 0.9922], ["Si", 0.4772, 0.2433, 0.0029], ["Ge", 0.773, 0.0006, 0.0069], ["Si", 0.5093, 0.711, 0.9786], ["Ge", 0.7451, 0.5207, 0.9953], ["O", 0.5155, 0.6209, 0.8084], ["Zr", 0.1587, 0.698, 0.5488], ["O", 0.2634, 0.4801, 0.79], ["O", 0.7856, 0.5052, 0.7434], ["O", 0.9817, 0.7394, 0.5503], ["O", 0.5333, 0.1539, 0.871], ["O", 0.1843, 0.4442, 0.942], ["La", 0.1497, 0.1103, 0.5438], ["Zr", 0.4997, 0.8096, 0.8175], ["O", 0.0319, 0.7209, 0.9596], ["Zr", 0.653, 0.9904, 0.7496], ["O", 0.4997, 0.8507, 0.9584], ["Zr", 0.3378, 0.8075, 0.9157], ["O", 0.75, 0.2859, 0.6629], ["Zr", 0.1399, 0.1583, 0.7043], ["O", 0.8078, 0.8379, 0.6032], ["Zr", 0.7891, 0.2748, 0.9305], ["O", 0.6249, 0.3558, 0.9262], ["La", 0.9172, 0.6679, 0.6265], ["La", 0.3581, 0.9106, 0.7185], ["Zr", 0.4393, 0.4517, 0.8018], ["O", 0.6536, 0.203, 0.7534], ["O", 0.7925, 0.9839, 0.7061], ["La", 0.8719, 0.3024, 0.7177], ["O", 0.9206, 0.4707, 0.5903], ["Zr", 0.1209, 0.2627, 0.9034], ["O", 0.7737, 0.0421, 0.5565], ["O", 0.3389, 0.8573, 0.6454], ["O", 0.3198, 0.7988, 0.7958], ["O", 0.2932, 0.1998, 0.9001], ["O", 0.5208, 0.0618, 0.7057], ["O", 0.6249, 0.1177, 0.457], ["La", 0.6378, 0.9148, 0.641], ["O", 0.1122, 0.7677, 0.749], ["O", 0.9264, 0.8851, 0.7908], ["O", 0.1392, 0.9627, 0.8351], ["La", 0.6033, 0.6299, 0.7249], ["O", 0.7305, 0.0547, 0.8096], ["Zr", 0.6458, 0.2213, 0.8211], ["O", 0.5997, 0.6241, 0.6485], ["O", 0.1736, 0.5096, 0.5629], ["O", 0.7308, 0.3034, 0.5739], ["O", 0.9983, 0.109, 0.7429], ["O", 0.2535, 0.093, 0.6522], ["O", 0.3337, 0.7032, 0.5701], ["O", 0.6252, 0.7885, 0.8693], ["O", 0.2104, 0.7286, 0.8798], ["O", 0.8245, 0.9306, 0.8836], ["Zr", 0.4549, 0.2831, 0.9101], ["Zr", 0.9573, 0.89, 0.7248], ["La", 0.8586, 0.1454, 0.6158], ["O", 0.4845, 0.9608, 0.4939], ["O", 0.8957, 0.7488, 0.6949], ["O", 0.4871, 0.9771, 0.7876], ["Zr", 0.1035, 0.3811, 0.7999], ["O", 0.4262, 0.6514, 0.9371], ["La", 0.6166, 0.5575, 0.8883], ["O", 0.3664, 0.0569, 0.5636], ["O", 0.5014, 0.4294, 0.7405], ["O", 0.9489, 0.4742, 0.4921], ["O", 0.6743, 0.8152, 0.7855], ["O", 0.4451, 0.2868, 0.667], ["O", 0.1241, 0.1238, 0.9842], ["O", 0.3889, 0.3485, 0.9785], ["O", 0.0248, 0.014, 0.5986], ["La", 0.0373, 0.5833, 0.8999], ["O", 0.4123, 0.5053, 0.6048], ["O", 0.0813, 0.5047, 0.6594], ["Zr", 0.4263, 0.6806, 0.6281], ["O", 0.1522, 0.2263, 0.8312], ["O", 0.2791, 0.7771, 0.4945], ["O", 0.3693, 0.6517, 0.6925], ["O", 0.2029, 0.8951, 0.56], ["La", 0.6002, 0.3975, 0.6267], ["O", 0.0151, 0.5467, 0.8029], ["Zr", 0.4761, 0.2311, 0.7287], ["O", 0.6381, 0.633, 0.9709], ["Zr", 0.1342, 0.7943, 0.8139], ["O", 0.7857, 0.2216, 0.8716], ["O", 0.7982, 0.6175, 0.8505], ["O", 0.8891, 0.891, 0.9851], ["Zr", 0.1644, 0.9117, 0.6277], ["O", 0.018, 0.1192, 0.8955], ["O", 0.4454, 0.4823, 0.4999], ["La", 0.6026, 0.149, 0.5379], ["O", 0.0376, 0.3943, 0.871], ["O", 0.7702, 0.2712, 0.4906], ["O", 0.4719, 0.2949, 0.572], ["O", 0.5686, 0.1005, 0.6142], ["O", 0.4184, 0.9096, 0.8717], ["O", 0.2405, 0.9266, 0.9521], ["Zr", 0.0831, 0.3897, 0.6107], ["O", 0.0282, 0.2472, 0.6571], ["Zr", 0.8652, 0.8841, 0.5422], ["Zr", 0.3897, 0.8754, 0.5453], ["O", 0.7675, 0.8015, 0.4956], ["O", 0.1106, 0.3358, 0.7362], ["O", 0.2394, 0.2873, 0.5919], ["O", 0.8197, 0.4757, 0.9458], ["O", 0.2692, 0.2817, 0.5003], ["O", 0.2997, 0.1386, 0.7416], ["O", 0.9114, 0.3193, 0.7958], ["O", 0.9835, 0.9841, 0.4992], ["Zr", 0.8692, 0.3681, 0.5373], ["O", 0.5616, 0.8355, 0.7107], ["O", 0.9876, 0.7638, 0.8601], ["O", 0.5107, 0.1583, 0.9617], ["O", 0.1055, 0.9569, 0.6911], ["O", 0.6683, 0.4074, 0.8258], ["O", 0.5194, 0.8255, 0.588], ["Zr", 0.8339, 0.4879, 0.8034], ["O", 0.6224, 0.6239, 0.468], ["O", 0.9907, 0.2565, 0.5629], ["O", 0.9691, 0.2812, 0.9588], ["O", 0.4572, 0.2588, 0.7994], ["O", 0.1241, 0.6272, 0.4703], ["O", 0.759, 0.1023, 0.9593], ["La", 0.9482, 0.1002, 0.821], ["Zr", 0.8051, 0.8052, 0.8367], ["La", 0.6207, 0.9816, 0.9097], ["O", 0.4433, 0.4286, 0.8704], ["La", 0.0234, 0.9185, 0.9131], ["O", 0.1172, 0.7375, 0.6208], ["Zr", 0.3417, 0.4175, 0.5517], ["La", 0.324, 0.09, 0.8274], ["O", 0.1296, 0.1275, 0.4625], ["Zr", 0.3926, 0.1685, 0.6177], ["La", 0.1873, 0.5819, 0.7172]]}, "structure_after_r2scan": {"lattice_angstrom": [[10.99, 0.0, 0.0], [0.0, 10.99, 0.0], [0.0, 0.0, 30.786]], "sites_fractional": [["Si", 0.0197, 0.0242, 0.448], ["Si", 0.2319, 0.237, 0.449], ["Si", 0.0144, 0.527, 0.4476], ["Si", 0.2256, 0.7251, 0.4462], ["Si", 0.5166, 0.0103, 0.4429], ["Si", 0.7249, 0.2245, 0.4407], ["Si", 0.5121, 0.5284, 0.4535], ["Si", 0.7241, 0.732, 0.4519], ["Ge", 0.1213, 0.378, 0.4048], ["Si", 0.3732, 0.1286, 0.4041], ["Ge", 0.118, 0.8726, 0.4042], ["Si", 0.3758, 0.6262, 0.4042], ["Ge", 0.6138, 0.3797, 0.4053], ["Si", 0.8781, 0.1253, 0.4018], ["Ge", 0.6225, 0.8653, 0.4019], ["Si", 0.8721, 0.6339, 0.4055], ["Si", 0.9998, 0.2518, 0.3573], ["Ge", 0.2502, 0.9996, 0.3581], ["Si", 0.9947, 0.75, 0.3574], ["Ge", 0.2524, 0.4994, 0.3577], ["Si", 0.4964, 0.2509, 0.3577], ["Ge", 0.7517, 0.9969, 0.3571], ["Si", 0.4953, 0.7471, 0.3565], ["Ge", 0.751, 0.5014, 0.359], ["Si", 0.1236, 0.1264, 0.3124], ["Si", 0.3764, 0.3736, 0.3124], ["Si", 0.1236, 0.6264, 0.3124], ["Si", 0.3764, 0.8736, 0.3124], ["Si", 0.6236, 0.1264, 0.3124], ["Si", 0.8764, 0.3736, 0.3124], ["Si", 0.6236, 0.6264, 0.3124], ["Si", 0.8764, 0.8736, 0.3124], ["Si", 0.9986, 0.0014, 0.2687], ["Si", 0.2514, 0.2486, 0.2687], ["Si", 0.9986, 0.5014, 0.2687], ["Si", 0.2514, 0.7486, 0.2687], ["Si", 0.4986, 0.0014, 0.2687], ["Si", 0.7514, 0.2486, 0.2687], ["Si", 0.4986, 0.5014, 0.2687], ["Si", 0.7514, 0.7486, 0.2687], ["Ge", 0.1236, 0.3736, 0.2241], ["Si", 0.3764, 0.1264, 0.2241], ["Ge", 0.1236, 0.8736, 0.2241], ["Si", 0.3764, 0.6264, 0.2241], ["Ge", 0.6236, 0.3736, 0.2241], ["Si", 0.8764, 0.1264, 0.2241], ["Ge", 0.6236, 0.8736, 0.2241], ["Si", 0.8764, 0.6264, 0.2241], ["Si", 0.9986, 0.2486, 0.1785], ["Ge", 0.2514, 0.0014, 0.1785], ["Si", 0.9986, 0.7486, 0.1785], ["Ge", 0.2514, 0.5014, 0.1785], ["Si", 0.4986, 0.2486, 0.1785], ["Ge", 0.7514, 0.0014, 0.1785], ["Si", 0.4986, 0.7486, 0.1785], ["Ge", 0.7514, 0.5014, 0.1785], ["Si", 0.1236, 0.1264, 0.1339], ["Si", 0.3764, 0.3736, 0.1339], ["Si", 0.1236, 0.6264, 0.1339], ["Si", 0.3764, 0.8736, 0.1339], ["Si", 0.6236, 0.1264, 0.1339], ["Si", 0.8764, 0.3736, 0.1339], ["Si", 0.6236, 0.6264, 0.1339], ["Si", 0.8764, 0.8736, 0.1339], ["Si", 0.0014, 0.0004, 0.0933], ["Si", 0.2499, 0.2475, 0.0915], ["Si", 0.0005, 0.5003, 0.0881], ["Si", 0.2577, 0.7421, 0.0873], ["Si", 0.5045, 0.9937, 0.089], ["Si", 0.7498, 0.2538, 0.0897], ["Si", 0.4999, 0.4998, 0.0857], ["Si", 0.7477, 0.7539, 0.09], ["Ge", 0.1266, 0.3668, 0.0445], ["Si", 0.3716, 0.1189, 0.0486], ["Ge", 0.1195, 0.87, 0.0491], ["Si", 0.3814, 0.6225, 0.0352], ["Ge", 0.6265, 0.3691, 0.0388], ["Si", 0.8863, 0.1329, 0.0506], ["Ge", 0.6135, 0.8588, 0.0395], ["Si", 0.8729, 0.6309, 0.0456], ["Si", 0.021, 0.2248, 0.0015], ["Ge", 0.226, 0.0103, 0.0026], ["Si", 0.9724, 0.7786, 0.0043], ["Ge", 0.2628, 0.4584, 0.9904], ["Si", 0.4775, 0.2428, 0.002], ["Ge", 0.7718, 0.0028, 0.0067], ["Si", 0.5103, 0.7098, 0.9787], ["Ge", 0.7476, 0.5224, 0.9934], ["O", 0.5011, 0.6219, 0.8056], ["Zr", 0.1561, 0.6952, 0.5468], ["O", 0.2541, 0.4807, 0.7914], ["O", 0.7647, 0.5141, 0.74], ["O", 0.9789, 0.7389, 0.5493], ["O", 0.5291, 0.1502, 0.87], ["O", 0.1816, 0.4422, 0.9399], ["La", 0.1457, 0.1082, 0.5433], ["Zr", 0.5014, 0.8093, 0.8185], ["O", 0.0355, 0.7311, 0.96], ["Zr", 0.6461, 0.9867, 0.7484], ["O", 0.4985, 0.8492, 0.9578], ["Zr", 0.3361, 0.8052, 0.917], ["O", 0.7599, 0.2965, 0.6613], ["Zr", 0.1349, 0.1463, 0.7008], ["O", 0.7969, 0.8358, 0.6023], ["Zr", 0.7899, 0.2713, 0.928], ["O", 0.6257, 0.3522, 0.925], ["La", 0.9126, 0.6689, 0.6226], ["La", 0.3464, 0.8993, 0.7197], ["Zr", 0.4292, 0.4472, 0.8018], ["O", 0.633, 0.1916, 0.7518], ["O", 0.7876, 0.9552, 0.7051], ["La", 0.9028, 0.3572, 0.7065], ["O", 0.916, 0.4751, 0.5852], ["Zr", 0.1184, 0.2726, 0.8972], ["O", 0.7712, 0.0451, 0.5543], ["O", 0.3375, 0.8607, 0.6423], ["O", 0.3188, 0.8163, 0.7995], ["O", 0.2882, 0.2037, 0.8975], ["O", 0.5138, 0.0518, 0.7023], ["O", 0.6223, 0.1168, 0.4538], ["La", 0.6203, 0.9081, 0.6414], ["O", 0.1239, 0.7923, 0.7533], ["O", 0.9244, 0.8801, 0.7916], ["O", 0.1318, 0.9671, 0.8417], ["La", 0.5776, 0.6201, 0.7249], ["O", 0.7302, 0.0578, 0.8064], ["Zr", 0.6367, 0.2175, 0.8185], ["O", 0.5859, 0.6214, 0.6481], ["O", 0.1687, 0.5068, 0.5609], ["O", 0.7241, 0.3041, 0.5722], ["O", 0.9991, 0.0871, 0.7398], ["O", 0.2376, 0.0914, 0.643], ["O", 0.3309, 0.6994, 0.5667], ["O", 0.6274, 0.7805, 0.8697], ["O", 0.2121, 0.7264, 0.8797], ["O", 0.8224, 0.9318, 0.8817], ["Zr", 0.4531, 0.2803, 0.9097], ["Zr", 0.9618, 0.8909, 0.7262], ["La", 0.8477, 0.143, 0.6164], ["O", 0.4835, 0.9575, 0.491], ["O", 0.9554, 0.7336, 0.6929], ["O", 0.4881, 0.9783, 0.7883], ["Zr", 0.1012, 0.3797, 0.7945], ["O", 0.4285, 0.6494, 0.9364], ["La", 0.617, 0.5536, 0.8882], ["O", 0.3679, 0.057, 0.5597], ["O", 0.4832, 0.4219, 0.7397], ["O", 0.9474, 0.466, 0.4885], ["O", 0.6732, 0.8162, 0.7867], ["O", 0.4429, 0.278, 0.6649], ["O", 0.1153, 0.1211, 0.9814], ["O", 0.3887, 0.3467, 0.9765], ["O", 0.01, 0.9972, 0.593], ["La", 0.0249, 0.5837, 0.9054], ["O", 0.4067, 0.502, 0.6023], ["O", 0.0441, 0.4898, 0.6598], ["Zr", 0.4135, 0.6759, 0.6269], ["O", 0.1454, 0.2262, 0.8289], ["O", 0.2748, 0.7765, 0.4922], ["O", 0.3451, 0.6554, 0.6895], ["O", 0.2022, 0.8944, 0.5581], ["La", 0.5947, 0.3945, 0.6261], ["O", 0.0018, 0.532, 0.7765], ["Zr", 0.463, 0.2213, 0.7277], ["O", 0.6394, 0.633, 0.9695], ["Zr", 0.137, 0.8015, 0.8194], ["O", 0.781, 0.2276, 0.8679], ["O", 0.8013, 0.6081, 0.8466], ["O", 0.8863, 0.8922, 0.9849], ["Zr", 0.1613, 0.9065, 0.6252], ["O", 0.0053, 0.1352, 0.8943], ["O", 0.4441, 0.4817, 0.4972], ["La", 0.598, 0.1459, 0.5362], ["O", 0.0393, 0.4115, 0.8634], ["O", 0.7654, 0.2687, 0.4886], ["O", 0.4671, 0.2922, 0.5702], ["O", 0.5673, 0.0975, 0.6122], ["O", 0.4209, 0.9068, 0.8733], ["O", 0.2395, 0.93, 0.9515], ["Zr", 0.0755, 0.3859, 0.6064], ["O", 0.0256, 0.2405, 0.6524], ["Zr", 0.8677, 0.8901, 0.5433], ["Zr", 0.3879, 0.8731, 0.543], ["O", 0.7717, 0.8048, 0.4942], ["O", 0.1162, 0.3158, 0.7328], ["O", 0.2342, 0.287, 0.5886], ["O", 0.8179, 0.4826, 0.9421], ["O", 0.2677, 0.2816, 0.4976], ["O", 0.2937, 0.1215, 0.7373], ["O", 0.9035, 0.3144, 0.7883], ["O", 0.9831, 0.9849, 0.497], ["Zr", 0.8624, 0.3663, 0.5352], ["O", 0.5489, 0.8278, 0.7132], ["O", 0.9866, 0.7584, 0.8622], ["O", 0.5102, 0.1567, 0.9607], ["O", 0.1099, 0.9484, 0.6878], ["O", 0.6565, 0.4047, 0.8198], ["O", 0.5152, 0.8203, 0.5853], ["Zr", 0.8234, 0.4807, 0.7983], ["O", 0.624, 0.6246, 0.4655], ["O", 0.9864, 0.2568, 0.5616], ["O", 0.965, 0.2896, 0.9582], ["O", 0.4431, 0.2532, 0.7986], ["O", 0.1225, 0.6241, 0.4665], ["O", 0.7599, 0.1001, 0.957], ["La", 0.9389, 0.1035, 0.8182], ["Zr", 0.8053, 0.8, 0.837], ["La", 0.6175, 0.9794, 0.9105], ["O", 0.4443, 0.426, 0.8702], ["La", 0.017, 0.9326, 0.9144], ["O", 0.1228, 0.7273, 0.6172], ["Zr", 0.3385, 0.4151, 0.5493], ["La", 0.3216, 0.0831, 0.8282], ["O", 0.1302, 0.1254, 0.46], ["Zr", 0.3884, 0.165, 0.6151], ["La", 0.1417, 0.6109, 0.7138]]}, "definitions": "The barrier for holes is the channel's valence edge less the insulator's, and that for electrons is the insulator's conduction edge less the channel's. By our own rule, the glass's valence edge passes over one filled level for every 20 anions, which in oxides usually puts it 0.2 to 0.7 eV under the highest, and with nitrogen can put it further. Its conduction edge passes over up to as many empty levels that are spread over fewer than ten atoms.", "notes_on_the_results": {"why_null": "On silicon, melts by this potential put the conduction edges of Al₂O₃, AlN and ZrO₂ 0.9 to 1.7 eV below those from internal photoemission. Si₃Ge wasn't compared, but its faces are mostly silicon, so its barriers are left null too where the cations are mostly Al or mostly Zr."}, "run_times": ["r²SCAN and HSE06 on the channel's crystal in our DFT code (8 atoms): 120 s on 16 vCPUs (Intel Xeon).", "melt, quench and vibrations of the glass with PET-MAD, 6 runs (98 atoms): 708 to 824 s each on 4 vCPUs (Intel Xeon).", "r²SCAN relaxation of the glass in our DFT code, 6 runs (98 atoms): 171 to 575 s each on 16 vCPUs (AMD EPYC, Intel Xeon).", "levels of the glass in our DFT code, once with HSE06 and twice with dielectric-dependent PBE0, 6 runs (98 atoms): 228 to 655 s each on 16 vCPUs (AMD EPYC, Intel Xeon).", "melt and quench of the insulator on the channel with PET-MAD, 10 runs (216 atoms): 676 to 1,160 s each on 16 vCPUs (AMD EPYC, Intel Xeon).", "r²SCAN relaxation of the stack in our DFT code, 10 runs (216 atoms): 149 to 598 s each on 16 vCPUs (AMD EPYC, Intel Xeon)."]}